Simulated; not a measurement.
{"series": "A free film of tetragonal (P4₂/nmc) Hf0.5Zr0.5O2 with (101) faces, in a 1×2 cell, at its crystal's own lattice, bare", "what_changes": "the thickness", "about": "These values are gathered from the members' own records, and the series may have further members that aren't given here. A pair of members is compared in the methods that have both. The methods disagree on it if two put it in opposite orders, each by more than any stated margin, and it's otherwise too close to tell if one is within that margin. Signs are counted likewise. A percentage is null where the mean size is within the margin. Agreement between methods doesn't show that they're right.", "quantities": [{"quantity": "the mean surface energy of its two faces, in J/m²", "methods_and_checks": ["Single points, in VASP unless another code is named, on r²SCAN+rVV10 structures that the learned potential PET-MAD searched, at 0 K with static nuclei. One-shot HSE06 is HSE06's energy and levels on r²SCAN+rVV10's orbitals, without self-consistency. r²SCAN+rVV10's bare surface energies, as means over Wulff shapes, against 17 measured on oxides, nearly all by calorimetry on powders: 28% off on average (our mark is 25%), and 7 are too large in size; the changes between them are 79% off (mark 50%), and 37 of 49 go the right way. This missed our marks. The measurements disagree too: monoclinic ZrO2 has 3.45 J/m² by its heat of solution (Radha et al., 2009), and 1.93 by that of adsorbing water (Drazin and Castro, 2015). r²SCAN+rVV10's shifts of the outer atoms, against 18 from diffraction on TiO2, Al2O3, MgO and ZnO: 64% off on average (our mark is 40%), and 12 are too large in size; 16 of 18 have the right sign. This missed our marks. A search with twice the effort, from another seed, found a lower form, by over 0.02 J/m², in 0 of 40 bare films that keep their phase. The largest gain was 0.00 J/m², or 0% of their mean surface energy. The records give the forms so found, but a film with no such start may have missed as much."], "members": [{"member": "5 layers", "note": "A film that we count as having left this phase is 0.02 J/m² lower in r²SCAN+rVV10.", "r²SCAN+rVV10": 1.487, "r²SCAN": 1.248, "PBEsol": 1.19, "LDA": 1.426, "one-shot HSE06": 1.142}, {"member": "6 layers", "note": "A film that we count as having left this phase is 0.01 J/m² lower in r²SCAN+rVV10.", "r²SCAN+rVV10": 1.488, "r²SCAN": 1.25, "PBEsol": 1.191, "LDA": 1.423, "one-shot HSE06": 1.14}], "agreement": {"margin": 0.02, "all methods": {"on_each_member's_sign": {"agree": 2, "disagree": 0}, "on_each_pair's_order": {"agree": 0, "disagree": 0, "too_close_to_tell": 1}}, "r²SCAN against r²SCAN+rVV10": {"on_each_member's_sign": {"agree": 2, "disagree": 0}, "on_each_pair's_order": {"agree": 0, "disagree": 0, "too_close_to_tell": 1}, "mean_difference": -0.239, "mean_absolute_difference_as_percent_of_the_mean_size": 16.0, "mean_absolute_difference_in_changes_between_members_as_percent_of_their_mean_size": null}, "PBEsol against r²SCAN+rVV10": {"on_each_member's_sign": {"agree": 2, "disagree": 0}, "on_each_pair's_order": {"agree": 0, "disagree": 0, "too_close_to_tell": 1}, "mean_difference": -0.297, "mean_absolute_difference_as_percent_of_the_mean_size": 20.0, "mean_absolute_difference_in_changes_between_members_as_percent_of_their_mean_size": null}, "LDA against r²SCAN+rVV10": {"on_each_member's_sign": {"agree": 2, "disagree": 0}, "on_each_pair's_order": {"agree": 0, "disagree": 0, "too_close_to_tell": 1}, "mean_difference": -0.063, "mean_absolute_difference_as_percent_of_the_mean_size": 4.2, "mean_absolute_difference_in_changes_between_members_as_percent_of_their_mean_size": null}, "one-shot HSE06 against r²SCAN+rVV10": {"on_each_member's_sign": {"agree": 2, "disagree": 0}, "on_each_pair's_order": {"agree": 0, "disagree": 0, "too_close_to_tell": 1}, "mean_difference": -0.347, "mean_absolute_difference_as_percent_of_the_mean_size": 23.3, "mean_absolute_difference_in_changes_between_members_as_percent_of_their_mean_size": null}}}, {"quantity": "the film's energy over the compound's usual crystal, in meV per cation", "methods_and_checks": ["Single points, in VASP unless another code is named, on r²SCAN+rVV10 structures that the learned potential PET-MAD searched, at 0 K with static nuclei. One-shot HSE06 is HSE06's energy and levels on r²SCAN+rVV10's orbitals, without self-consistency. r²SCAN+rVV10's bare surface energies, as means over Wulff shapes, against 17 measured on oxides, nearly all by calorimetry on powders: 28% off on average (our mark is 25%), and 7 are too large in size; the changes between them are 79% off (mark 50%), and 37 of 49 go the right way. This missed our marks. The measurements disagree too: monoclinic ZrO2 has 3.45 J/m² by its heat of solution (Radha et al., 2009), and 1.93 by that of adsorbing water (Drazin and Castro, 2015). r²SCAN+rVV10's shifts of the outer atoms, against 18 from diffraction on TiO2, Al2O3, MgO and ZnO: 64% off on average (our mark is 40%), and 12 are too large in size; 16 of 18 have the right sign. This missed our marks. A search with twice the effort, from another seed, found a lower form, by over 0.02 J/m², in 0 of 40 bare films that keep their phase. The largest gain was 0.00 J/m², or 0% of their mean surface energy. The records give the forms so found, but a film with no such start may have missed as much."], "members": [{"member": "5 layers", "note": "A film that we count as having left this phase is 0.02 J/m² lower in r²SCAN+rVV10.", "r²SCAN+rVV10": 513.2, "r²SCAN": 465.3, "PBEsol": 441.6, "LDA": 485.8, "one-shot HSE06": 447.2}, {"member": "6 layers", "note": "A film that we count as having left this phase is 0.01 J/m² lower in r²SCAN+rVV10.", "r²SCAN+rVV10": 443.9, "r²SCAN": 407.2, "PBEsol": 385.9, "LDA": 418.3, "one-shot HSE06": 393.3}], "agreement": {"margin": 3.0, "all methods": {"on_each_member's_sign": {"agree": 2, "disagree": 0}, "on_each_pair's_order": {"agree": 1, "disagree": 0}}, "r²SCAN against r²SCAN+rVV10": {"on_each_member's_sign": {"agree": 2, "disagree": 0}, "on_each_pair's_order": {"agree": 1, "disagree": 0}, "mean_difference": -42.3, "mean_absolute_difference_as_percent_of_the_mean_size": 8.8, "mean_absolute_difference_in_changes_between_members_as_percent_of_their_mean_size": 16.2}, "PBEsol against r²SCAN+rVV10": {"on_each_member's_sign": {"agree": 2, "disagree": 0}, "on_each_pair's_order": {"agree": 1, "disagree": 0}, "mean_difference": -64.8, "mean_absolute_difference_as_percent_of_the_mean_size": 13.5, "mean_absolute_difference_in_changes_between_members_as_percent_of_their_mean_size": 19.6}, "LDA against r²SCAN+rVV10": {"on_each_member's_sign": {"agree": 2, "disagree": 0}, "on_each_pair's_order": {"agree": 1, "disagree": 0}, "mean_difference": -26.5, "mean_absolute_difference_as_percent_of_the_mean_size": 5.5, "mean_absolute_difference_in_changes_between_members_as_percent_of_their_mean_size": 2.6}, "one-shot HSE06 against r²SCAN+rVV10": {"on_each_member's_sign": {"agree": 2, "disagree": 0}, "on_each_pair's_order": {"agree": 1, "disagree": 0}, "mean_difference": -58.3, "mean_absolute_difference_as_percent_of_the_mean_size": 12.2, "mean_absolute_difference_in_changes_between_members_as_percent_of_their_mean_size": 22.2}}}, {"quantity": "the film's gap, in eV", "methods_and_checks": ["Single points, in VASP unless another code is named, on r²SCAN+rVV10 structures that the learned potential PET-MAD searched, at 0 K with static nuclei. One-shot HSE06 is HSE06's energy and levels on r²SCAN+rVV10's orbitals, without self-consistency. The crystals' ionisation energies in HSE06, one-shot or self-consistent, against 9 from photoemission on oxides and GaN: 7% off on average (our mark is 10%), and 3 are too large in size; the changes between them are 71% off (mark 50%), and 24 of 27 go the right way. This missed our marks. A search with twice the effort, from another seed, found a lower form, by over 0.02 J/m², in 0 of 40 bare films that keep their phase. The largest gain was 0.00 J/m², or 0% of their mean surface energy. The records give the forms so found, but a film with no such start may have missed as much. One-shot gaps are wider than self-consistent ones by 10% in TiO2, 32% in CeO2, and within 5% of them in our other compounds that had both."], "members": [{"member": "5 layers", "note": "A film that we count as having left this phase is 0.02 J/m² lower in r²SCAN+rVV10.", "r²SCAN+rVV10": 4.58, "one-shot HSE06": 5.82}, {"member": "6 layers", "note": "A film that we count as having left this phase is 0.01 J/m² lower in r²SCAN+rVV10.", "r²SCAN+rVV10": 4.57, "one-shot HSE06": 5.82}], "agreement": {"margin": 0.05, "one-shot HSE06 against r²SCAN+rVV10": {"on_each_member's_sign": {"agree": 2, "disagree": 0}, "on_each_pair's_order": {"agree": 0, "disagree": 0, "too_close_to_tell": 1}, "mean_difference": 1.25, "mean_absolute_difference_as_percent_of_the_mean_size": 27.2, "mean_absolute_difference_in_changes_between_members_as_percent_of_their_mean_size": null}}}, {"quantity": "the crystal's ionisation energy through the film's faces, as their mean, in eV", "methods_and_checks": ["Single points, in VASP unless another code is named, on r²SCAN+rVV10 structures that the learned potential PET-MAD searched, at 0 K with static nuclei. One-shot HSE06 is HSE06's energy and levels on r²SCAN+rVV10's orbitals, without self-consistency. The crystals' ionisation energies in HSE06, one-shot or self-consistent, against 9 from photoemission on oxides and GaN: 7% off on average (our mark is 10%), and 3 are too large in size; the changes between them are 71% off (mark 50%), and 24 of 27 go the right way. This missed our marks. A search with twice the effort, from another seed, found a lower form, by over 0.02 J/m², in 0 of 40 bare films that keep their phase. The largest gain was 0.00 J/m², or 0% of their mean surface energy. The records give the forms so found, but a film with no such start may have missed as much. One-shot gaps are wider than self-consistent ones by 10% in TiO2, 32% in CeO2, and within 5% of them in our other compounds that had both."], "members": [{"member": "5 layers", "note": "A film that we count as having left this phase is 0.02 J/m² lower in r²SCAN+rVV10.", "r²SCAN+rVV10": 7.58, "one-shot HSE06": 8.28}, {"member": "6 layers", "note": "A film that we count as having left this phase is 0.01 J/m² lower in r²SCAN+rVV10.", "r²SCAN+rVV10": 7.57, "one-shot HSE06": 8.27}], "agreement": {"margin": 0.05, "one-shot HSE06 against r²SCAN+rVV10": {"on_each_member's_sign": {"agree": 2, "disagree": 0}, "on_each_pair's_order": {"agree": 0, "disagree": 0, "too_close_to_tell": 1}, "mean_difference": 0.7, "mean_absolute_difference_as_percent_of_the_mean_size": 9.2, "mean_absolute_difference_in_changes_between_members_as_percent_of_their_mean_size": null}}}, {"quantity": "the mean surface stress, in N/m", "methods_and_checks": ["Single points, in VASP unless another code is named, on r²SCAN+rVV10 structures that the learned potential PET-MAD searched, at 0 K with static nuclei. One-shot HSE06 is HSE06's energy and levels on r²SCAN+rVV10's orbitals, without self-consistency. It hasn't been checked against measurements. A search with twice the effort, from another seed, found a lower form, by over 0.02 J/m², in 0 of 40 bare films that keep their phase. The largest gain was 0.00 J/m², or 0% of their mean surface energy. The records give the forms so found, but a film with no such start may have missed as much."], "members": [{"member": "5 layers", "note": "A film that we count as having left this phase is 0.02 J/m² lower in r²SCAN+rVV10.", "r²SCAN+rVV10": 4.02}, {"member": "6 layers", "note": "A film that we count as having left this phase is 0.01 J/m² lower in r²SCAN+rVV10.", "r²SCAN+rVV10": 3.96}]}]}